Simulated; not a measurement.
{"title": "Diffusion of Ag through Ru₂Al₃, by Al vacancies", "series": ["Ag in intermetallic compounds, on a host atom's site", "Guests in Ru₂Al₃, on the Al site"], "method": "Plane-wave PAW DFT in our DFT code, in a neutral periodic cell of the ideal crystal, of fixed size, at 0 K, with no zero-point energy or spin–orbit coupling. The learned potential PET-MAD-S 1.6 proposed starting structures, and gives none of the values. r²SCAN relaxed them with quicker settings: a 2×2×2 k-mesh, a smearing of 0.2 eV, coarser grids, larger cores for a host's late metals, and plane waves that fade out around 390 eV. r²SCAN's energies are single points at those structures, on a 5×5×5 mesh (interpolated from a coarser one) with that cutoff at 450 eV and a search for lower electronic and magnetic states, and are extrapolated from a smearing of 0.1 eV to none. PBEsol, RPBE and optB86b-vdW gave single points on the coarse mesh, with spin only where r²SCAN has moments and with those structures stretched to each one's own lattice, and take r²SCAN's correction for the mesh.", "search": "The potential found 32 forms and tried 116 paths between them. r²SCAN then made 27 relaxations, screened the saddles that could matter by single points, and made 12 climbing-image elastic bands, from bent starts. No saddle's vibrations were calculated. The search allows one vacancy, within 5.0 Å of the guest, and at most one host atom on a wrong site, so it leaves out clusters of vacancies. This is diffusion through the perfect lattice, while in a real film grain boundaries are often much faster.", "definitions": "The migration barrier is the highest saddle of the lowest path found on which the guest can travel without end, over the defect's lowest form. The pair has to travel as a whole, so the vacancy must also get round the guest, or leave it and come back. A binding energy is positive where the two attract. The activation energies are the highest saddle over the lone guest on its site, with and without the cost of making the vacancy, and hold at low temperature while few guests are paired. But where a vacancy costs less than the binding energy, most guests on these sites are paired in equilibrium, so the one with equilibrium vacancies counts from the pair, and equals the migration barrier. Clusters aren't allowed for. A guest that prefers another sort of site has to pay that difference too. A removed host atom goes to a reservoir at either of two limits. Each is where the host meets that pure element (hexagonal close-packed Ru; face-centred cubic Al) or, if that comes first, where the other element's vacancies cost nothing. Each method has its own limits, which are named as in r²SCAN. These are outer bounds, which ignore antisites, the host's other compounds and any that the guest would form. A relaxation volume is by how much the defect would swell the crystal at a fixed shape (which the bulk modulus also assumes), and directions are on the conventional cell's three axes.", "known_errors": "Against measurements, the main method's activation energies with equilibrium vacancies, taken at a pure element's chemical potential or midway between the two and not at these records' narrower limits, were 51% off on average (2.25 eV, and at worst 101% too high, for Mo in MoSi₂) for 10 cases in TiC, ZrC, NbC, NiAl, MoSi₂, TiSi₂, CoSi₂ and TiN, and 9 were too high. That misses our mark for the values. The other functionals erred alike. The cell's size and the search's limits explain a part. The rest, which wasn't tested, is probably that real samples are off stoichiometry, and diffuse by clusters of defects or along boundaries. So diffusion in a real film may be many decades faster. The barrier wasn't checked apart from the other terms. In tests, a final mesh 1.6 times as dense moved 9 barriers by 0.01 eV on average (0.4% of their size, and 0.03 eV at most), and 21 vacancies' formation energies by 0.03 eV on average (1.4% of their size, and 0.13 eV at most). Cells of twice the size moved 14 barriers by 0.09 eV on average (3.0% of their size, and 0.39 eV at most), and 12 vacancies' formation energies by 0.07 eV on average (2.3% of their size, and 0.29 eV at most). VASP in our DFT code's place moved 7 barriers by 0.01 eV on average (0.3% of their size, and 0.02 eV at most), and 4 vacancies' formation energies by 0.01 eV on average (0.3% of their size, and 0.02 eV at most). The search can miss a lower path or form. Of 53 routes that a test searched again, twice as hard and with other potentials, 4 ended with a saddle or a resting form over 0.1 eV lower, and 2 with one that much higher, by up to 23% of the barrier. Binding energies are less sure in proportion. The denser mesh moved 7 of them by 0.03 eV on average (9% of their size, and 0.06 eV at most), and the larger cells moved 10 by 0.04 eV (10%, and 0.14 eV at most).", "doubts": ["Some of these results are doubtful; see the notes after them."], "host": {"name": "Ru₂Al₃", "structure": "Os₂Al₃ type", "space_group": "I4/mmm (139)", "r²SCAN lattice constants, Å": [3.077, 3.077, 14.287], "r²SCAN bulk modulus, GPa": 194, "supercell": "125 sites, at least 13.01 Å from their images", "formation energy, eV per atom": {"r²SCAN": -0.77, "PBEsol": -0.67, "RPBE": -0.67, "optB86b-vdW": -0.67}, "r²SCAN mean Bader charges, e": {"Ru": -2.96, "Al": 1.98}, "r²SCAN chemical potentials, in eV from the pure elements'": {"Ru-rich": {"Ru": 0.0, "Al": -1.28}, "Al-rich": {"Ru": -1.91, "Al": 0.0}}}, "values": {"migration barrier, eV": {"r²SCAN": 1.13, "PBEsol": 1.0, "RPBE": 1.0, "optB86b-vdW": 0.98}, "vacancy's formation energy, eV": {"against pure Al": {"r²SCAN": 3.28, "PBEsol": 3.15, "RPBE": 2.89, "optB86b-vdW": 2.98}, "Ru-rich": {"r²SCAN": 2.0, "PBEsol": 2.03, "RPBE": 1.77, "optB86b-vdW": 1.87}, "Al-rich": {"r²SCAN": 3.28, "PBEsol": 3.15, "RPBE": 2.89, "optB86b-vdW": 2.98}}, "activation energy with equilibrium vacancies, eV": {"Ru-rich": {"r²SCAN": 2.9, "PBEsol": 2.86, "RPBE": 2.55, "optB86b-vdW": 2.66}, "Al-rich": {"r²SCAN": 4.18, "PBEsol": 3.98, "RPBE": 3.68, "optB86b-vdW": 3.78}}, "binding energy of the lowest pair, eV": {"r²SCAN": 0.24, "PBEsol": 0.17, "RPBE": 0.22, "optB86b-vdW": 0.18}, "activation energy at a fixed concentration of vacancies, eV": {"r²SCAN": 0.9, "PBEsol": 0.83, "RPBE": 0.78, "optB86b-vdW": 0.79}, "the path's highest hop that moves the guest": {"in which": "the guest moves 1.7 Å", "its top over the lowest pair, eV": {"r²SCAN": 0.16, "PBEsol": 0.14, "RPBE": 0.11, "optB86b-vdW": 0.12}}, "directions": "That barrier is for travel within the (0 0 1) plane or any equivalent. A vacancy that goes further than 5.0 Å from the guest wasn't tried, and might open more directions at that barrier.", "migration barrier in all three dimensions (an upper bound), eV": {"r²SCAN": 2.73, "PBEsol": 2.54, "RPBE": 2.42, "optB86b-vdW": 2.46}, "agreement": "r²SCAN, PBEsol, RPBE and optB86b-vdW put the migration barrier from 0.98 to 1.13 eV, a spread of 13% of r²SCAN's value."}, "rates": {"about": "Each is log₁₀ of a rate in s⁻¹, as ν exp(−E/kT) with that functional's energy. ν is 5.7 THz, the frequency in a sine-shaped well of the limiting hop's r²SCAN height, length and mass. That leaves out the entropy and the number of equivalent hops, which can add two or more decades, and an error of 0.1 eV is 0.75 decades at 400 °C.", "one pair's passages over the highest saddle": {"100 °C": {"r²SCAN": -2.6, "PBEsol": -0.7, "RPBE": -0.7, "optB86b-vdW": -0.4}, "400 °C": {"r²SCAN": 4.3, "PBEsol": 5.3, "RPBE": 5.3, "optB86b-vdW": 5.4}, "800 °C": {"r²SCAN": 7.4, "PBEsol": 8.1, "RPBE": 8.1, "optB86b-vdW": 8.2}}}, "the lowest form, in r²SCAN": {"form": "The guest is on a site of Al, 0.51 Å from its centre. Empty site: Al (2.2 Å from the guest).", "guest's nearest atoms' distances, Å": {"Al": [2.55, 2.55, 2.74, 2.74, 2.74, 3.17], "Ru": [2.68, 2.75, 2.75, 2.81, 2.96]}, "guest's Bader charge, e": -0.7, "guest's Bader volume, Å³": 18.5, "guest's moment, μB": 0.0, "relaxation volume, Å³": -3.3, "atoms around the guest (x y z from it, Å)": "Al 1.79 1.23 -1.33; Al -1.23 -1.79 -1.33; Ru -1.31 1.31 1.93; Al -2.71 -0.19 0.34; Al 0.19 2.71 0.34; Al 1.72 -1.72 -1.26; Ru 1.79 1.27 1.66; Ru -1.27 -1.79 1.66; Ru 0.27 -0.27 -2.78; Ru 1.77 -1.77 1.59; Al 0.30 -0.30 3.14; Al 0.26 -3.33 0.36; Al 3.33 -0.26 0.36"}, "the highest saddle, in r²SCAN": {"on a hop in which": "an atom of Al moves 2.53 Å", "that atom's nearest atoms' distances, Å": {"Ru": [2.46, 2.5, 3.02, 3.11, 3.19], "Ag": [2.5], "Al": [2.56, 2.58, 2.62, 3.16]}, "guest's nearest atoms' distances, Å": {"Al": [2.5, 2.55, 2.59, 2.66, 2.88, 3.01, 3.04, 3.12], "Ru": [2.67, 2.69, 2.74, 2.75, 2.82]}, "guest's Bader charge, e": -0.98, "guest's Bader volume, Å³": 18.3, "guest's moment, μB": 0.0, "relaxation volume, Å³": -2.3, "atoms around the guest (x y z from it, Å)": "Al 2.30 -0.76 -0.60; Al -1.52 -1.44 -1.46; Al -1.48 1.58 -1.42; Al 1.55 1.61 -1.43; Ru -1.55 -1.49 1.59; Ru 1.62 1.56 1.48; Ru -1.54 1.63 1.57; Ru 1.59 -1.48 1.68; Ru 0.05 0.06 -2.82; Al 0.10 -2.87 0.21; Al 0.01 0.10 3.01; Al -3.03 0.07 0.26; Al 0.03 3.11 0.26"}, "path": {"about": "Energies here are r²SCAN's with the quicker settings, over form A, which is the lowest with the final ones. These hops can be repeated without end, and each round advances the guest by 1.54 Å along [1 0 0] on average.", "forms": {"A": {"energy, eV": 0.0, "form": "The guest is on a site of Al, 0.51 Å from its centre. Empty site: Al (2.2 Å from the guest)."}, "B": {"energy, eV": 0.27, "form": "The guest is on a site of Al, 0.21 Å from its centre. Empty site: Al (3.0 Å from the guest)."}}, "hops": [{"from": "A", "to": "B", "in which": "an atom of Al moves 2.53 Å", "top, eV": 1.16}, {"from": "B", "to": "A", "in which": "an atom of Al moves 2.53 Å", "top, eV": 1.16}, {"from": "A", "to": "A", "in which": "the guest moves 1.7 Å", "top, eV": 0.15}]}, "notes_on_the_results": {"doubts": ["A host atom's hop limits the path, and atoms can take wrong sites well under its top. Cycles with two host atoms on wrong sites weren't tried, so the barrier is an upper bound."]}, "run_times": ["r²SCAN relaxation of the perfect supercell, in our DFT code (125 atoms): 48 s on 16 vCPUs (AMD EPYC).", "r²SCAN single points at the full cutoff, on the fine mesh with a search for lower electronic states, and on the coarse mesh, in our DFT code, 13 runs (124 to 125 atoms): 29 to 48 s each on one H100.", "single points in PBEsol, RPBE, optB86b-vdW, in our DFT code, 4 runs (124 to 125 atoms): 11 to 121 s each on one H100.", "relaxations of a reference crystal or molecule in each functional, in our DFT code, 8 runs (1 to 5 atoms): 5 to 53 s each on 8 vCPUs (AMD EPYC, Intel Xeon).", "a search for forms and paths with the learned potential PET-MAD-S 1.6, which only proposes structures (124 atoms): 1,436 s on 8 vCPUs (AMD EPYC).", "a stretch of the search for the lowest path, which is many r²SCAN relaxations and elastic bands, in our DFT code (124 atoms): 196 s on one H100.", "a search for single sites' forms with the learned potential PET-MAD-S 1.6, which only proposes structures, 2 runs (124 to 125 atoms): 164 to 643 s each on 4 vCPUs (AMD EPYC).", "r²SCAN relaxations of one site, in our DFT code, 2 runs (124 to 125 atoms): 96 to 258 s each on 8 vCPUs (AMD EPYC, AMD EPYC 9755)."]}